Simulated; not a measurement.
{"formula": "CsAtBr4", "space_group": "C2/c", "property": "refractive index and optical absorption", "method": {"name": "r²SCAN+rVV10 by independent particles, moved to HSE06's gap, without excitons, local fields, phonons or spin–orbit coupling", "program": "dft", "known_error": "In our tests on 54 crystals with direct gaps over 1.2 eV, it missed the refractive index measured below the gap by 3% on average, while Abbe numbers were about a quarter too high, and absorption near the edge was often only half the measured."}, "notes": ["If p, d or f levels of At form a band edge, spin–orbit coupling mixes them, which can brighten a weak or forbidden transition, though not one that parity forbids.", "The onsets share the error of HSE06's gap. We have no test against measurement on compounds of Po or At, and in our tests on 56 of Tl, Pb or Bi, HSE06 without spin–orbit coupling missed the measured gap by 0.5 eV on average, and was usually too wide.", "Coordinates of k are in the reciprocal axes of the conventional cell.", "The remaining notes are on the crystal's structure and ground state.", "Nearly all the compounds of At from which the hull is built are copies of like elements' compounds, so a missing competing phase is likelier than usual.", "Spin–orbit coupling, left out unless a result names it, is strong in At. In our r²SCAN tests it raised four astatides' formation energies by 0.2 eV per At atom, lowered KAtF₄'s by as much, and narrowed the astatides' gaps by up to 0.9 eV.", "The gap of a halide in r²SCAN+rVV10 is typically 25 to 35% too narrow, by our tests.", "With spin–orbit coupling a gap in r²SCAN+rVV10 is usually too narrow, so it needn't be nearer the real one than the gap without."], "caution": "Some of these results are doubtful; see the notes after them.", "structure": {"cell": {"a": 13.254, "b": 6.176, "c": 11.276, "beta": 96.46}, "sites": [["Cs", "4e", 0, 0.2503, 0.25], ["At", "4c", 0.25, 0.25, 0], ["Br", "8f", 0.0461, 0.2462, 0.923], ["Br", "8f", 0.2238, 0.0917, 0.6515]], "relaxed_in": "r²SCAN+rVV10", "starting_structure": "a guess, made by putting other elements into another crystal's structure, with its cell estimated from like compounds, by learned potentials and a fit to DFT's volumes"}, "values": {"refractive_index_at_long_wavelengths": 2.18, "electronic_permittivity": 4.76, "refractive_index_at_589_nm": 2.36, "refractive_index_at_589_nm_by_polarisation": {"at 13° from c": 2.15, "along b": 2.29, "at 19° from a": 2.62}, "birefringence_at_long_wavelengths": 0.367, "birefringence_at_589_nm": 0.468, "abbe_number": 8.1, "onset_of_direct_absorption_at_1_per_μm_eV": 3.13, "onset_above_band_gap_eV": 0.26, "onset_of_direct_absorption_at_10_per_μm_eV": 3.58, "direct_absorption_at_589_nm_per_μm": 0, "efficiency_of_an_ideal_solar_cell_0.5_μm_thick_by_direct_absorption_percent": 3.3}, "ground_state": {"method": "r²SCAN+rVV10", "program": "dft", "energy_above_hull_meV_per_atom": 0, "magnetic_order": "none"}, "notes_on_the_results": {"notes": ["Every transition is moved up by 0.70 eV, which makes the least direct gap 2.88 eV, as in HSE06. That is also its band gap, to within 0.02 eV.", "The transition across r²SCAN+rVV10's least direct gap, at a point near k = (0.46, 0.37, 0.14), is weak: its Kane energy 2|p|²/m is 0.01 eV, as a mean over polarisations. The first transition at that point whose mean Kane energy is 1 eV or more lies 0.71 eV higher.", "The polarisations' onsets lie close together: their spread, from where one reaches 1 per μm to where all do, is 0.02 eV.", "Up to 10 eV, the mean ε₂, smoothed by 0.1 eV, has a peak of 11 at 4.1 eV.", "Sunlight (AM1.5G) offers 2.6 mA/cm² above the band gap of 2.87 eV, of which a film 500 nm thick on a mirror, with no reflection at its front, absorbs 1.4. With only the radiative loss of a perfect absorber with that gap, a film's efficiency would be 3.3%.", "Spin–orbit coupling, which is left out, narrows the least direct gap by 0.25 eV, and may move the onsets by as much. The Abbe number would be lower, with the edge so near to blue light."]}, "run_times": {"this_property": ["HSE06 single point with band energies (12 atoms, 24 k-points, bands at 6 k-points): 61 s on 16 vCPUs (Intel Xeon).", "r²SCAN+rVV10 single point with independent-particle optics, 2 runs (12 atoms, 50 k-points): 35 s (1 k-point for the optics, 26 empty bands) and 13 min (78 empty bands, k·p interpolation between the k-points) on 4 vCPUs (Intel Xeon).", "Together these used 72 vCPU-minutes."]}}